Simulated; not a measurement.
{"material": "amorphous SiO₂/largely crystalline HfO₂ with an oxide layer of 75% Ti and 25% Ho", "family": "dipole layers between amorphous silica and largely crystalline hafnia", "design": {"dopant": "Ho", "codopant": "Ti", "share": 75}, "added_cations_1e14_per_cm2": {"Ho": 1.81, "Ti": 5.44}, "method": "Learned potentials made this structure. NEP89 quenched the two films, and PET-MAD relaxed them, and then, with every mass set to 25 u, melted the middle of the stack at 5000 K, held it at 3200 K for 4.5 ps, cooled it to 1400 K in 9 ps and then to 100 K, and relaxed it. r²SCAN in our DFT code at 500 eV (PAW, Γ point, dipole correction) then relaxed it for up to 12 steps, towards 0.12 eV/Å. Atoms tagged 0 stayed where the potentials put them, and those tagged 2 moved as one body. The undoped stacks' and crystalline oxides' values were calculated beforehand in our DFT code, with the same PAW files. A threshold shift is the vacuum step of a blank, which is the same stack with a layer of HfO₂, less this stack's. The learned potential is poor for open 4f shells, so it melted Y in place of Ho, and only the DFT relaxation tells the two apart. There Ho is trivalent, with its 4f electrons held in the core, so their levels are left out of the gap.", "check_against_measurements": "This method missed its check: for six elements, differences between mean shifts were 0.32 V off, where 0.25 was allowed and predicting no change gives 0.44. That supports a large change's direction, and not its size. The other quantities are unchecked. No measured shift was compared for Ho. Measured with Ti alone, in other stacks: about +0.25 V for 1 nm of its oxide (Maeng et al., Applied Physics Letters 96, 082905, 2010).", "limits": "There is no silicon channel, gate metal or fixed charge, and the layer was put at the interface by hand. The potentials have no explicit long-range electrostatics. PET-MAD's energies favour large dipoles more than r²SCAN's do, so it probably exaggerates differences between layers. The slab's free faces can set its gap. The melt's height is fixed by an assumed volume for each oxide, which the added thickness mostly repeats.", "note": "This is one small glass. Its step scatters from glass to glass by 0.6 to 1.2 V, depending on the layer, so only the mean of many is a prediction. A state's shares are as our DFT code divides it among the atoms, and another division would give other shares.", "caution": "Some of these results are doubtful; see the notes after them.", "zero_of_the_shifts": "The blank only adds HfO₂ to HfO₂, which should shift nothing, yet its vacuum step lies 0.26 ± 0.05 V from that of the stack with no layer, for an unknown cause. So the zero of these shifts is unsure by about that much, and those from the blank were mostly more negative than the measured ones. This layer's mean shift is negative from the blank and positive from the stack with no layer, so the calculation doesn't show which way it moves a threshold.", "threshold_shift_of_all_cells_V": {"mean": -0.212, "standard_error": 0.063, "cells": 127, "mean_from_the_stack_with_no_layer": 0.057}, "r2SCAN": {"vacuum_step_hafnia_less_silica_eV": -1.197, "slab_gap_eV": 3.056, "highest_filled_state_shares": {"O": 0.96, "Si": 0.01, "Hf": 0.02, "Ti": 0.02, "Ho": 0.0}, "lowest_empty_state_shares": {"O": 0.22, "Si": 0.0, "Hf": 0.06, "Ti": 0.72, "Ho": 0.0}, "threshold_shift_V": -0.396, "largest_force_left_eV_per_angstrom": 0.083, "dopants": {"Ho": {"effective_coordination_number": 5.71, "oxygen_bond_angstrom": 2.27, "share_of_its_oxygens_on_Si": 0.0, "share_of_its_oxygens_on_Hf": 0.82}, "Ti": {"effective_coordination_number": 4.58, "oxygen_bond_angstrom": 1.897, "share_of_its_oxygens_on_Si": 0.13, "share_of_its_oxygens_on_Hf": 0.7}}, "Si_O_Si_bridges": 45, "oxygens_on_one_Si": 6, "O_O_bonds": 0}, "structure_from_the_learned_potentials": {"cell_angstrom": [10.5, 10.5, 29.0], "elements": "O O O Si O O Si O O Si Si Si O O Si Si O Si O Si O Si Si Si O O Si O Si O O O Si Si O O Si O O Si O O Si O O O O O O O O O O Si O Si Si O O Si O O O O O O O O Si O O O O O O O Hf Hf Hf Hf Hf Hf O Hf O Hf O O O O Hf O Hf O O O Hf O O Hf O O O O O O Hf Hf O O O O Hf Hf O O O O O O O O O O Hf O O O O O Hf Hf Hf Hf O Hf O Hf O O O O O Hf O Ti O O O O O Ti Ti O O O O O Ho O O Ti O Ti O Ti Ho", "tags": "10010000100000111011110111110010001010000100001011110011000110000111010121122221211111121222112222112211111121212121211121222121221122221212122111111111111111111111111", "positions_angstrom": [[10.482, 8.307, 14.427], [1.394, 6.51, 7.462], [8.62, 4.161, 5.205], [10.394, 6.652, 11.103], [8.257, 10.079, 8.745], [5.277, 7.773, 5.677], [3.845, 8.242, 6.244], [9.301, 0.424, 6.643], [3.241, 7.366, 12.133], [4.896, 7.31, 8.955], [1.675, 0.043, 8.83], [8.517, 4.153, 8.333], [9.757, 8.275, 7.376], [2.667, 0.768, 7.793], [7.626, 0.471, 10.052], [8.785, 1.319, 12.701], [6.348, 4.864, 11.416], [6.628, 7.547, 6.53], [4.646, 5.814, 9.568], [2.476, 0.121, 11.938], [4.658, 3.107, 10.142], [7.143, 8.459, 12.074], [4.367, 3.67, 6.248], [4.369, 8.42, 11.715], [1.496, 9.649, 12.786], [9.211, 5.673, 11.699], [7.726, 5.654, 11.004], [7.152, 9.8, 11.14], [2.022, 5.938, 6.08], [6.277, 7.185, 8.097], [4.824, 8.338, 10.167], [3.202, 4.806, 6.113], [3.911, 0.792, 6.783], [8.727, 9.536, 7.294], [6.529, 1.61, 9.586], [3.847, 7.892, 7.848], [10.484, 9.11, 13.004], [3.892, 2.138, 5.825], [4.679, 3.568, 7.837], [0.535, 7.675, 8.183], [0.061, 2.708, 6.374], [9.588, 2.525, 13.449], [7.195, 4.681, 5.875], [7.486, 8.92, 6.463], [1.434, 8.998, 8.426], [0.747, 5.16, 5.363], [6.088, 4.865, 15.994], [3.81, 9.864, 6.002], [10.408, 6.999, 9.519], [8.662, 1.308, 11.058], [5.637, 8.204, 12.684], [2.638, 1.444, 12.836], [7.202, 4.192, 7.413], [10.064, 4.243, 6.024], [7.381, 7.237, 11.009], [2.613, 5.875, 12.283], [5.148, 2.332, 8.765], [7.341, 6.294, 5.814], [0.371, 0.977, 8.629], [4.87, 4.634, 10.695], [2.053, 0.258, 10.381], [2.702, 7.331, 5.49], [9.688, 4.899, 7.476], [8.979, 2.593, 8.449], [5.714, 4.137, 5.397], [1.282, 5.889, 11.376], [3.71, 4.804, 11.793], [8.12, 4.948, 9.622], [9.943, 1.676, 7.498], [2.194, 5.502, 13.77], [5.21, 1.019, 7.779], [3.918, 9.93, 11.913], [10.004, 0.895, 23.795], [9.948, 7.245, 19.28], [6.469, 4.466, 20.253], [1.255, 3.288, 21.779], [3.007, 4.705, 22.26], [1.255, 2.043, 23.367], [8.26, 7.287, 23.37], [8.21, 3.536, 19.671], [6.507, 4.706, 22.26], [10.066, 0.71, 17.852], [3.21, 4.828, 16.62], [8.248, 8.691, 19.691], [9.702, 2.132, 19.305], [1.168, 8.915, 16.045], [6.39, 9.664, 20.104], [8.266, 8.537, 21.788], [10.023, 4.473, 20.203], [1.256, 5.816, 21.98], [10.008, 9.952, 22.273], [1.258, 8.537, 21.787], [1.143, 3.259, 19.578], [1.362, 1.79, 18.096], [10.011, 8.584, 23.75], [3.006, 8.586, 23.743], [8.256, 2.04, 23.365], [3.004, 3.338, 23.735], [3.014, 9.656, 20.071], [4.856, 3.025, 19.713], [10.005, 3.336, 23.74], [4.755, 0.567, 21.976], [4.592, 9.61, 17.929], [1.169, 4.915, 18.291], [6.461, 7.697, 15.959], [3.079, 4.462, 19.993], [6.752, 6.242, 17.345], [8.284, 8.614, 15.443], [4.758, 5.82, 21.972], [4.663, 0.141, 14.523], [6.504, 3.337, 23.731], [4.395, 2.611, 14.938], [3.004, 9.954, 22.269], [4.787, 8.278, 19.479], [3.011, 6.143, 23.788], [3.007, 1.934, 20.008], [8.258, 0.564, 21.981], [1.261, 9.654, 18.084], [10.101, 9.662, 20.196], [9.815, 9.782, 16.295], [3.006, 0.897, 23.791], [6.7, 2.117, 19.397], [1.254, 0.565, 21.982], [4.753, 3.293, 21.777], [6.506, 9.954, 22.268], [8.669, 7.046, 16.816], [6.508, 6.143, 23.788], [2.833, 7.138, 19.46], [8.262, 3.288, 21.779], [8.259, 5.816, 21.976], [1.774, 5.748, 15.639], [2.942, 0.601, 18.513], [4.754, 2.043, 23.361], [4.759, 7.29, 23.366], [10.007, 6.142, 23.792], [10.008, 4.703, 22.265], [6.938, 10.214, 15.753], [1.258, 7.288, 23.371], [4.447, 1.839, 17.92], [6.509, 8.585, 23.74], [6.799, 7.371, 19.126], [4.757, 8.542, 21.784], [6.504, 0.897, 23.789], [1.202, 8.379, 19.693], [7.99, 8.39, 13.456], [9.989, 5.96, 17.92], [1.566, 2.426, 15.117], [2.527, 10.453, 15.902], [0.79, 7.083, 16.964], [9.571, 10.439, 13.097], [4.69, 6.863, 17.916], [10.343, 2.959, 15.12], [3.331, 5.526, 18.413], [7.282, 1.311, 13.384], [6.463, 2.216, 16.332], [8.348, 4.929, 18.124], [0.007, 4.72, 15.687], [8.338, 10.14, 18.34], [6.406, 0.567, 17.929], [9.569, 1.994, 16.427], [10.198, 8.114, 11.777], [5.061, 3.534, 16.461], [2.732, 7.667, 15.479], [3.013, 1.406, 14.636], [4.95, 4.386, 18.244], [6.17, 1.159, 14.796], [4.574, 8.791, 15.739]]}, "structure_after_r2SCAN": {"cell_angstrom": [10.5, 10.5, 29.0], "elements": "O O O Si O O Si O O Si Si Si O O Si Si O Si O Si O Si Si Si O O Si O Si O O O Si Si O O Si O O Si O O Si O O O O O O O O O O Si O Si Si O O Si O O O O O O O O Si O O O O O O O Hf Hf Hf Hf Hf Hf O Hf O Hf O O O O Hf O Hf O O O Hf O O Hf O O O O O O Hf Hf O O O O Hf Hf O O O O O O O O O O Hf O O O O O Hf Hf Hf Hf O Hf O Hf O O O O O Hf O Ti O O O O O Ti Ti O O O O O Ho O O Ti O Ti O Ti Ho", "tags": "10010000100000111011110111110010001010000100001011110011000110000111010121122221211111121222112222112211111121212121211121222121221122221212122111111111111111111111111", "positions_angstrom": [[10.428, 8.436, 14.372], [1.394, 6.51, 7.462], [8.62, 4.161, 5.205], [10.432, 6.689, 11.065], [8.257, 10.079, 8.745], [5.277, 7.773, 5.677], [3.845, 8.242, 6.244], [9.301, 0.424, 6.643], [3.28, 7.407, 11.947], [4.896, 7.31, 8.955], [1.675, 0.043, 8.83], [8.517, 4.153, 8.333], [9.757, 8.275, 7.376], [2.667, 0.768, 7.793], [7.662, 0.536, 9.98], [8.932, 1.532, 12.437], [6.364, 4.927, 11.391], [6.628, 7.547, 6.53], [4.628, 5.835, 9.579], [2.429, 0.182, 11.939], [4.677, 3.123, 10.144], [7.17, 8.591, 12.024], [4.367, 3.67, 6.248], [4.396, 8.497, 11.653], [1.465, 9.824, 12.961], [9.212, 5.791, 11.696], [7.734, 5.737, 10.981], [7.136, 9.922, 11.09], [2.022, 5.938, 6.08], [6.277, 7.185, 8.097], [4.894, 8.407, 10.124], [3.202, 4.806, 6.113], [3.911, 0.792, 6.783], [8.727, 9.536, 7.294], [6.555, 1.67, 9.542], [3.847, 7.892, 7.848], [10.411, 9.211, 12.926], [3.892, 2.138, 5.825], [4.679, 3.568, 7.837], [0.535, 7.675, 8.183], [0.061, 2.708, 6.374], [9.772, 2.718, 13.152], [7.195, 4.681, 5.875], [7.486, 8.92, 6.463], [1.434, 8.998, 8.426], [0.747, 5.16, 5.363], [6.316, 5.472, 15.381], [3.81, 9.864, 6.002], [10.363, 7.001, 9.485], [8.836, 1.344, 10.815], [5.654, 8.376, 12.689], [2.605, 1.636, 12.577], [7.202, 4.192, 7.413], [10.064, 4.243, 6.024], [7.354, 7.318, 11.002], [2.634, 5.936, 12.171], [5.148, 2.332, 8.765], [7.341, 6.294, 5.814], [0.371, 0.977, 8.629], [4.886, 4.648, 10.695], [1.973, 0.172, 10.399], [2.702, 7.331, 5.49], [9.688, 4.899, 7.476], [8.979, 2.593, 8.449], [5.714, 4.137, 5.397], [1.31, 5.882, 11.252], [3.725, 4.817, 11.792], [8.148, 4.981, 9.62], [9.943, 1.676, 7.498], [2.186, 5.749, 13.665], [5.21, 1.019, 7.779], [3.855, 9.963, 11.928], [10.224, 1.45, 23.102], [10.186, 7.668, 19.171], [6.725, 4.95, 19.579], [1.474, 3.843, 21.086], [3.227, 5.26, 21.567], [1.474, 2.598, 22.674], [8.48, 7.842, 22.677], [8.417, 3.939, 19.009], [6.726, 5.261, 21.566], [10.284, 1.085, 17.518], [3.428, 5.326, 16.141], [8.437, 9.023, 18.936], [10.021, 2.609, 18.937], [1.416, 9.429, 15.576], [6.624, 10.206, 19.399], [8.486, 9.092, 21.094], [10.228, 5.087, 19.433], [1.476, 6.371, 21.286], [10.227, 10.506, 21.58], [1.478, 9.092, 21.094], [1.413, 3.688, 18.932], [1.54, 2.246, 17.504], [10.23, 9.139, 23.056], [3.226, 9.141, 23.05], [8.475, 2.595, 22.672], [3.224, 3.893, 23.042], [3.255, 10.212, 19.425], [5.086, 3.554, 19.047], [10.225, 3.891, 23.047], [4.975, 1.122, 21.283], [4.819, 10.14, 17.293], [1.392, 5.382, 17.641], [6.727, 8.207, 15.667], [3.356, 4.993, 19.349], [6.879, 6.693, 16.98], [8.49, 9.216, 15.297], [4.977, 6.375, 21.279], [4.779, 0.625, 14.156], [6.723, 3.892, 23.038], [4.583, 3.136, 14.363], [3.224, 10.509, 21.576], [4.992, 8.854, 18.912], [3.23, 6.698, 23.095], [3.209, 2.492, 19.339], [8.478, 1.119, 21.288], [1.521, 10.169, 17.537], [10.267, 10.25, 19.395], [10.163, 10.458, 15.753], [3.225, 1.452, 23.098], [6.918, 2.583, 18.775], [1.473, 1.12, 21.289], [4.973, 3.848, 21.083], [6.725, 10.51, 21.575], [8.786, 7.851, 17.011], [6.727, 6.698, 23.094], [3.102, 7.656, 18.943], [8.481, 3.843, 21.086], [8.478, 6.372, 21.283], [1.738, 6.187, 15.484], [3.176, 1.095, 17.833], [4.974, 2.598, 22.668], [4.978, 7.845, 22.673], [10.226, 6.696, 23.099], [10.227, 5.258, 21.571], [7.102, 10.748, 15.214], [1.477, 7.843, 22.678], [4.659, 2.407, 17.289], [6.728, 9.14, 23.047], [6.814, 7.761, 18.811], [4.976, 9.097, 21.091], [6.723, 1.452, 23.096], [1.425, 8.8, 19.016], [8.132, 8.611, 13.309], [10.165, 6.387, 17.827], [1.692, 2.931, 14.803], [2.744, 11.018, 15.555], [0.971, 7.697, 16.871], [9.57, 10.6, 12.937], [4.874, 7.442, 17.294], [10.42, 3.371, 14.824], [3.647, 6.09, 17.839], [7.375, 1.742, 12.896], [6.67, 2.786, 15.759], [8.528, 5.404, 17.555], [0.01, 5.159, 15.298], [8.455, 10.459, 17.537], [6.589, 1.054, 17.314], [9.638, 2.54, 16.203], [10.39, 8.19, 11.694], [5.304, 4.124, 15.822], [2.878, 8.094, 15.134], [3.139, 1.928, 14.298], [5.312, 4.991, 17.627], [6.253, 1.69, 14.289], [4.823, 9.164, 15.204]]}, "notes_on_the_results": {"known_limit": "Where our DFT code holds a lanthanide's 4f shell in the core, it uses pslibrary's PAW files with an added f projector. That projector was set by agreement with VASP, so a repeat in VASP isn't wholly independent. "}, "run_times": ["melt and quench of 2 cells with the learned potential PET-MAD, 64 runs (167 atoms): 1,998 to 6,622 s each on 4 vCPUs (AMD EPYC, Intel Xeon).", "r²SCAN relaxation in our DFT code, 128 runs (167 atoms): 124 to 1,223 s each on 16 vCPUs (AMD EPYC, Intel Xeon).", "HSE06 single point in our DFT code, 4 runs (167 atoms): 518 to 1,206 s each on 16 vCPUs (AMD EPYC, Intel Xeon)."]}